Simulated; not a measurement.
{"formula": "HoPdTl", "space_group": "P-62m", "property": "optical response and colour of a metal", "method": {"name": "r²SCAN", "program": "our DFT code", "known_error": "In our tests on 21 metals, its reflectance near 633 nm missed the measured one by 4 percentage points in the median, but by 19 to 28 in copper, TiN and AuAl₂, and in an earlier test by 38 in VN."}, "notes": ["The spectrum is that of independent particles, without local fields or spin–orbit coupling. The free electrons' damping isn't calculated, but taken as 0.1 eV. The transitions between bands are smeared by 0.1 eV, and their lifetimes, which would smooth peaks and dips, are left out.", "A reflectance is a flat surface's at normal incidence, and the colour is that of its mirror reflection in daylight. They and ε are means over polarisations. The film is free-standing and has that mean ε, and the sunlight is AM1.5G. The sphere is far smaller than the wavelength, and a value for a range is a mean over photon energy. The dip is the lowest clear local minimum from 390 to 750 nm, and its place is only rough.", "The 4f electrons of Ho are held in the core, so every transition from or to them is missing.", "The lowest plasmon is taken as the first energy at which ε₁ rises through zero with an ε₂ under 2, or under 5 if that zero is sharp. The strongest peak of energy loss can lie far higher. Over 8 eV ε₁ often grazes zero, so the plasmon can be many eV wide, and another zero could have counted. Its energy hasn't been tested against measurement.", "The remaining notes are on the crystal's structure and ground state.", "Ho is calculated as trivalent, with its 4f electrons held in the core, so their moment and levels are left out. Its PAW file is pslibrary's, regenerated with an added f projector that was set by agreement with VASP.", "The ground state's values with spin–orbit coupling are our DFT code's without it, plus the changes that VASP finds in r²SCAN, since our DFT code can't add it with our PAW files that hold 4f electrons in the core."], "caution": "The crystal's structure or ground state is in some doubt; see the notes after the results.", "structure": {"cell": {"a": 7.804, "c": 3.706}, "sites": [["Ho", "3f", 0.4017, 0, 0], ["Pd", "1a", 0, 0, 0], ["Pd", "2d", "1/3", "2/3", 0.5], ["Tl", "3g", 0.7302, 0, 0.5]], "relaxed_in": "r²SCAN", "starting_structure": "a measured one from the Crystallography Open Database"}, "values": {"unscreened_plasma_energy_of_free_electrons_eV": 3.66, "least_unscreened_plasma_energy_over_polarisations_eV": 2.81, "polarisation_of_plasmon_and_onset": "along c", "lowest_plasmon_eV": 11.52, "interband_onset_eV": null, "reflectance_percent": {"450 nm": 44, "550 nm": 54, "633 nm": 50, "650 nm": 50}, "permittivity_at_633_nm": {"ε1": 3.6, "ε2": 18}, "dip_in_reflectance": {"wavelength_nm": 450, "reflectance_percent": 44}, "interband_ε2": {"0.5 eV": 33, "0.75 eV": 31, "1 eV": 37, "1.25 eV": 24, "1.5 eV": 25, "2 eV": 19, "3 eV": 17, "5 eV": 6.5}, "colour_CIELAB": {"L*": 78, "a*": -4, "b*": 7, "C*": 8}, "sunlight_absorbed_by_an_opaque_piece_percent": 44, "daylight_through_a_10_nm_film_percent": 24, "width_of_hyperbolic_range_eV": 0.0, "absorption_of_a_small_sphere_in_water_um2_per_um3": {"400 to 700 nm": 15, "700 to 1350 nm": 5.8}, "mean_interband_ε2_from_800_to_2500_nm": 30}, "ground_state": {"method": "r²SCAN", "program": "our DFT code", "energy_above_hull_meV_per_atom": 0, "magnetic_order_without_4f_moments": "none"}, "notes_on_the_results": {"notes": ["The free electrons' plasma energy is 3.66 eV (2.8 across c and 4.9 along c). The plasmon is given for light polarised along c, where the crystal conducts best. That polarisation's ε₁ first rises through zero at 1.05 eV, but with an ε₂ of 20 that is too damped to count as a plasmon. The lowest zero that is sharp, or has little loss, is the plasmon at 11.52 eV.", "Up to 8 eV, the mean ε₂ of the transitions between bands has a local peak of 17 at 3.0 eV. For light polarised along c, the ε₂ of the transitions between bands is already over 1 at 0.3 eV, the lowest energy that is looked at, so no onset is given. A clear window, in which it stays under 1 just above the plasmon, is looked for only where the plasmon lies under 5 eV.", "At 633 nm, by axis, ε is 6.5 + 19i across c and −2.3 + 17i along c. Depending on the polarisation, it reflects 49% across c and 54% along c, a contrast of 5 points.", "Between 0.5 and 5 eV, a small sphere of it in water absorbs with its most prominent peak at 2.60 eV, where its cross-section for each volume is 20 μm² per μm³ and ε is −0.73 + 14i for the polarisation that absorbs most. By 5 eV that cross-section has risen further, to 85. The sphere's plasmon needs ε₁ near −3.5 and a small ε₂.", "From 1.41 eV to 2.25 eV, ε₁ is negative for one polarisation and positive for another, and that is the widest of several such stretches. But to count as hyperbolic it has to be larger in size than ε₂ in both, and no such range is 0.05 eV wide. Within that stretch it comes nearest at 1.77 eV, where ε is 4.5 + 17i across c and −4.4 + 16i along c.", "The remaining notes are on the crystal's structure and ground state.", "Learned potentials relaxed some other structures of this formula and put them higher, and DFT didn't calculate them, so one may still be lower."]}, "run_times": {"this_property": ["Our DFT code, r²SCAN single point with independent-particle optics (9 atoms, 432 k-points, 86 empty bands): 55 min on 4 vCPUs (AMD EPYC)."]}}